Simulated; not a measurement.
{"formula": "Sr2CaAs2", "space_group": "Ibam", "property": "refractive index and optical absorption", "method": {"name": "r²SCAN+rVV10 by independent particles, moved to HSE06's gap, without excitons, local fields, phonons or spin–orbit coupling", "program": "dft", "known_error": "In our tests on 54 crystals with direct gaps over 1.2 eV, it missed the refractive index measured below the gap by 3% on average, while Abbe numbers were about a quarter too high, and absorption near the edge was often only half the measured."}, "notes": ["The onsets share the error of HSE06's gap. In our tests on 150 semiconductors to which it gave 1 to 4 eV, HSE06 missed the measured gap by 0.3 eV on average, and was up to about 1 eV too narrow in ionic ones.", "Coordinates of k are in the reciprocal axes of the conventional cell.", "The remaining notes are on the crystal's structure and ground state.", "The gap in r²SCAN+rVV10 is typically 20 to 30% too narrow, by our tests."], "caution": "Some of these results are doubtful; see the notes after them.", "structure": {"cell": {"a": 7.843, "b": 12.168, "c": 6.66}, "sites": [["Sr", "8j", 0.1412, 0.3538, 0], ["Ca", "4a", 0, 0, 0.25], ["As", "8j", 0.2485, 0.1109, 0]], "relaxed_in": "r²SCAN+rVV10", "starting_structure": "a calculated one from the Alexandria database"}, "values": {"refractive_index_at_long_wavelengths": 2.66, "electronic_permittivity": 7.06, "refractive_index_at_589_nm": 3.27, "refractive_index_at_589_nm_by_polarisation": {"along a": 3.22, "along b": 3.19, "along c": 3.4}, "birefringence_at_long_wavelengths": 0.123, "birefringence_at_589_nm": 0.21, "abbe_number": null, "onset_of_direct_absorption_at_1_per_μm_eV": 1.97, "onset_above_band_gap_eV": 0.3, "onset_of_direct_absorption_at_10_per_μm_eV": 2.46, "direct_absorption_at_589_nm_per_μm": 3.6, "efficiency_of_an_ideal_solar_cell_0.5_μm_thick_by_direct_absorption_percent": 19.3}, "ground_state": {"method": "r²SCAN+rVV10", "program": "dft", "energy_above_hull_meV_per_atom": 56, "magnetic_order": "none"}, "notes_on_the_results": {"notes": ["Every transition is moved up by 0.33 eV, which makes the least direct gap 1.92 eV, as in HSE06. The band gap in HSE06 is 1.67 eV, and without phonons nothing is absorbed between the two.", "The transition across r²SCAN+rVV10's least direct gap, at the zone-boundary point k = (0, 1, 0), is allowed: its Kane energy 2|p|²/m is 1.56 eV, as a mean over polarisations (0.00 along a, 0.00 along b and 4.7 along c). Another strong transition lies only 0.11 eV higher, and isn't counted.", "Some polarisation reaches 1 per μm at 1.92 eV, and at 2.36 eV all of them do, a spread of 0.44 eV. By axis, it is first reached at 2.36 eV along a, 2.02 eV along b and 1.92 eV along c.", "Up to 9 eV, the mean ε₂, smoothed, has peaks of 11 at 3.5 eV and 9.2 at 4.6 eV.", "Light of 589 nm lies above the direct gap, so the index there is the real part of a complex one, which we haven't tested and which can change fast with the wavelength. The mean index rises by 0.4120 from 656 to 486 nm, for an Abbe number of 5.5, which doesn't count, since the crystal absorbs at or near those wavelengths.", "Sunlight (AM1.5G) offers 23.3 mA/cm² above the band gap of 1.67 eV, of which a film 500 nm thick on a mirror, with no reflection at its front, absorbs 15.4 by direct transitions. With only the radiative loss of a perfect absorber with that gap, a film's efficiency would be 19.3%.", "The remaining notes are on the crystal's structure and ground state.", "Learned potentials relaxed some other structures of this formula and put them higher, and DFT didn't calculate them, so one may still be lower."]}, "run_times": {"this_property": ["HSE06 single point with band energies (10 atoms, 48 k-points, bands at 4 k-points): 33 s on 16 vCPUs (AMD EPYC).", "r²SCAN+rVV10 single point with independent-particle optics, 2 runs (10 atoms, 72 k-points): 37 s (1 k-point for the optics, 50 empty bands) and 8.7 min (86 empty bands) on 4 vCPUs (AMD EPYC).", "Together these used 46 vCPU-minutes."]}}